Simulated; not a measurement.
{"formula": "Cs5Sb2I2", "space_group": "Cmce", "property": "electric field gradients and quadrupole couplings", "method": {"name": "r²SCAN+rVV10", "program": "dft", "known_error": "In our tests on 74 crystals, none a known magnet or with a U, 83 quadrupole couplings lay typically 10% from the measured ones, but small ones can be far off, and in four salts with nearly degenerate d orbitals Fe's Mössbauer splittings were mostly 1.6 to 3 times too large."}, "notes": ["The gradients are for atoms at rest. Vzz is the tensor's principal value of largest size. A coupling is the size of eQVzz/h, for the isotope's tabulated quadrupole moment Q (Stone, IAEA, INDC(NDS)-0833, 2021). A site's number counts its element's sites in the structure's order.", "Spin–orbit coupling is left out, which can move the gradients at and beside Sb and I. In our tests it moved some heavy elements' by next to nothing, and Bi's in Bi₂Se₃ by over half.", "The gradients are those of the magnetic state, whose order, uneven filling of the orbitals or slight distortion can give a site a gradient or an asymmetry that the structure's symmetry forbids. Where it makes a site's atoms differ, the largest is given. An NQR line leaves out the hyperfine field of that order, which would split it.", "The remaining notes are on the crystal's structure and ground state.", "r²SCAN+rVV10 can give a metal moments that are too large, or that the real one lacks, and can choose the wrong order."], "caution": "Some of these results are doubtful; see the notes after them.", "structure": {"cell": {"a": 19.581, "b": 9.682, "c": 9.695}, "sites": [["Cs", "4a", 0, 0, 0], ["Cs", "16g", 0.1384, 0.1775, 0.3235], ["Sb", "8f", 0, 0.1018, 0.6019], ["I", "8d", 0.207, 0, 0]], "relaxed_in": "r²SCAN+rVV10", "starting_structure": "a calculated one from the Alexandria database"}, "values": {"sites": {"Cs1": {"Vzz_1e21_V_per_m2": 4.28, "asymmetry": 0.03, "isotope": "133Cs", "quadrupole_coupling_size_MHz": 0.355, "highest_NQR_line_MHz": 0.076}, "Cs2": {"Vzz_1e21_V_per_m2": 1.33, "asymmetry": 0.82, "isotope": "133Cs", "quadrupole_coupling_size_MHz": 0.11, "highest_NQR_line_MHz": 0.022}, "Sb": {"Vzz_1e21_V_per_m2": -31.3, "asymmetry": 0.77, "isotope": "121Sb", "quadrupole_coupling_size_MHz": 411, "highest_NQR_line_MHz": 113}, "I": {"Vzz_1e21_V_per_m2": 2.14, "asymmetry": 0.16, "Vzz_axis": "along a", "isotope": "127I", "quadrupole_coupling_size_MHz": 35.7, "highest_NQR_line_MHz": 10.6}}}, "ground_state": {"method": "r²SCAN+rVV10", "program": "dft", "energy_above_hull_meV_per_atom": 28, "magnetic_order": "ferromagnetic", "kind_of_order_is_decided_in_this_method": false}, "notes_on_the_results": {"notes": ["By Löwdin's projections, I's p orbital along the axis of Vzz holds 1.78 electrons, and the two across it 1.79 each on average. These counts move charge from anions to cations, so they compare only between sites with like neighbours, and to about 0.03 electron. In our tests an imbalance of under 0.2 electron followed the gradient poorly.", "At Cs1, Cs2 and Sb, a coarser mesh of k-points may change the gradient by up to a quarter, or by 0.04 × 10²¹ V/m² where it is small.", "Where the asymmetry is near 1, Vzz's sign and axis say little.", "The remaining notes are on the crystal's structure and ground state.", "The magnetic order is undecided, since the lowest states are too close to rank with confidence.", "Spin–orbit coupling takes the ground state's density of states at the Fermi level from 0.49 to 0.37 per eV per atom."]}, "run_times": {"this_property": ["r²SCAN+rVV10 single point with electric field gradients, 2 runs (18 atoms, spin-polarised): 2.5 min (96 k-points) and 4.3 min (200 k-points) on 16 vCPUs (Intel Xeon).", "r²SCAN+rVV10 single point (18 atoms, 96 k-points, spin-polarised): 3.0 min on 16 vCPUs (Intel Xeon).", "Together these used 2.6 vCPU-hours."]}}